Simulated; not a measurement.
{"formula": "La6AmO12", "space_group": "R-3", "property": "effective masses", "method": {"name": "r²SCAN without spin–orbit coupling or phonons, as the bare bands' conductivity masses, averaged over each edge's carriers at 300 K", "program": "The DFT code and BoltzTraP2 26.3.1"}, "notes": ["A carrier's mass is the harmonic mean over directions.", "The distance to the next band is the least at one k-point, among the states within 0.1 eV of the edge.", "The moments are held in their order, which a real crystal may have lost at 300 K. Another order, even of nearly the same energy, can halve or double a heavy mass.", "Values are capped at 50 mₑ. A heavier mass is only rough, and the interpolation's noise can make it far too light.", "In reality an actinide's 5f bands are much changed by spin–orbit coupling and by correlation, which are left out, so the figures for any edge that is made of them are only a rough guide.", "The remaining notes are on the crystal's structure and ground state.", "Nearly all the compounds of Am from which the hull is built are copies of like elements' compounds, so a missing competing phase is likelier than usual.", "A partly filled 5f shell has several states in r²SCAN, and a calculation can end in one that is up to 0.1 eV per atom above the lowest, with another gap and another ranking of the magnetic orders. In our tests against measurement, r²SCAN bound trivalent americium too weakly, by about 0.8 eV for each Am atom, and tetravalent by 0.4. So it can make americium divalent where it really isn't.", "r²SCAN puts the filled 5f levels of americium too high and the empty ones too low, so the real gap may be much wider than r²SCAN's, as it was by 1.5 to 2 eV in our tests of three dioxides.", "r²SCAN can choose the wrong magnetic order, or give one to a crystal that really has none."], "caution": "Some of these results are doubtful; see the notes after them.", "structure": {"cell": {"a": 10.436, "c": 10.015}, "sites": [["La", "18f", 0.0447, 0.254, 0.6465], ["Am", "3a", 0, 0, 0], ["O", "18f", 0.0359, 0.2264, 0.4035], ["O", "18f", 0.0423, 0.1893, 0.8933]], "relaxed_in": "r²SCAN", "starting_structure": "a guess, made by putting other elements into another crystal's structure, with its cell estimated from like compounds, by learned potentials and a fit to DFT's volumes"}, "values": {"electron_mass_mₑ": "over 50", "electron_masses_by_direction_mₑ": {"in the ab plane": "over 50", "along c": "over 50"}, "electron_density_of_states_mass_mₑ": 20, "effective_density_of_conduction_states_at_300_K_per_cm3": 2.3e+21, "distance_to_the_next_conduction_band_of_its_spin_eV": 1.08, "hole_mass_mₑ": "over 50", "hole_masses_by_direction_mₑ": {"in the ab plane": "over 50", "along c": "over 50"}, "hole_density_of_states_mass_mₑ": 23, "effective_density_of_valence_states_at_300_K_per_cm3": 2.8e+21, "distance_to_the_next_valence_band_of_its_spin_eV": 0.0}, "ground_state": {"method": "r²SCAN", "program": "dft", "energy_above_hull_meV_per_atom": 0, "magnetic_order": "antiferromagnetic", "kind_of_order_is_decided_in_this_method": false}, "notes_on_the_results": {"notes": ["Electrons: 110 mₑ in the ab plane and 500 along c, with a harmonic mean of 140. Their density-of-states mass, with all bands and valleys, is 20.2 mₑ. At the edge's own wavevector, the next band of its spin lies 1.13 eV higher. Among the states within 0.1 eV of the edge, that vertical distance falls to about 1.08 eV.", "Holes: 82 mₑ in the ab plane and 58 along c, with a harmonic mean of 72. Their density-of-states mass, with all bands and valleys, is 23.4 mₑ. At the edge's own wavevector, the next band of its spin lies 0.02 eV lower. Among the states within 0.1 eV of the edge, that vertical distance falls to zero.", "The gap of these bands, 0.64 eV, is well under HSE06's, 1.99, so their edges may be other states than the real ones, or have other shapes.", "The magnetic cell is twice as large as the crystal's primitive cell. That folds the bands, so the next band can be the same one, brought from another wavevector.", "The remaining notes are on the crystal's structure and ground state.", "The ground state's moments on americium are the spins alone, without the orbital moments that spin–orbit coupling brings. The real moments on americium, and their order, may be quite different, or they may vanish.", "The magnetic order is undecided, since the lowest states are too close to rank with confidence.", "The gap depends on the order: in r²SCAN and on the same k-points, another state, with a net moment of 3.0 μB per formula unit, has a gap that is 0.08 eV narrower.", "The ground state's band edges weren't searched for again with spin–orbit coupling, so its gap with that may be too wide."], "on_the_method": {"known_error": "We have no test on magnets or on bands as narrow as its electrons' and holes', whose masses depend strongly on the functional, and whose real carriers often hop as small polarons."}}, "run_times": {"this_property": ["r²SCAN single point with band energies, 6 runs (38 atoms, 72 k-points, spin-polarised): from 86 s (bands at 16 k-points) to 8.4 min (bands at 160 k-points) on 16 vCPUs (Intel Xeon), summing to 27 min.", "BoltzTraP2, band interpolation and Boltzmann transport (38 atoms, 22 bands, 94 irreducible k-points): 5 s on 4 vCPUs (Intel Xeon).", "Together these used 7.3 vCPU-hours."]}}